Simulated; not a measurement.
{"formula": "FeCo2", "space_group": "I4/mmm", "property": "orbital make-up of the electronic states", "method": {"name": "r²SCAN, with Löwdin's projections of the states", "program": "our DFT code", "known_error": "In our tests on 61 crystals, our DFT code and VASP agreed within 0.05 eV on a centre and 1 point on a share nine times in ten, but another choice of orbitals often changes a share by 10 to 60% of itself, and typically moves a centre by 0.1 eV, or by 0.3 for an early metal's d and 0.7 for a metal's p."}, "notes": ["Our DFT code projects the states on free atoms' orbitals, made orthogonal by Löwdin's method, and our own script averages over energy, so counts and shares are approximate.", "A shell's centre is the mean energy of the middle 80% of its filled states, over all its element's atoms, and its marks are the means around their 10% and 90% points. Its count includes its share of the bonds, so a formally empty shell has one too.", "Energies are from the Fermi level, and states are counted down to −12 eV. A shell may have gaps between its marks, so its centre is a mean and needn't be a level. Weight in a distant band can pull a mark far out, and the centre too.", "Densities of states are of both spins, and are converged to about 5%, except beside narrow peaks and in dips. Those at the Fermi level are averaged over about 0.1 eV, so beside a steep edge they take in its tail.", "The rest of the states lies in shells that aren't named, such as most elements' outer s, or in no orbital, as between the atoms. Most metals' empty p shells aren't projected on, so their neighbours' counts and shares take in part of that weight.", "The remaining notes are on the crystal's structure and ground state.", "r²SCAN puts the magnetic metals Cr, Fe and Co too low in energy beside many of their compounds, so one that has been made can seem unstable, most of all where that element is among its competing phases.", "r²SCAN can give a metal moments that are too large, or that the real one lacks, and can choose the wrong order."], "caution": "The crystal's structure or ground state is in some doubt; see the notes after the results.", "structure": {"cell": {"a": 2.504, "c": 10.635}, "sites": [["Fe", "2a", 0, 0, 0], ["Co", "4e", 0, 0, 0.3277]], "relaxed_in": "r²SCAN", "starting_structure": "a calculated one from the Alexandria database"}, "values": {"filled_shells": {"Fe 3d": {"electrons_per_atom": 6.7, "centre_eV": -2.83, "lower_mark_eV": -4.9, "upper_mark_eV": -0.9}, "Co 3d": {"electrons_per_atom": 7.8, "centre_eV": -2.72, "lower_mark_eV": -4.9, "upper_mark_eV": -0.9}}, "states_at_the_fermi_level_per_eV_per_atom": 0.68, "mean_states_per_eV_per_atom_in_ranges_from_the_fermi_level": {"−1.5 to 0 eV": 1.16, "−0.3 to 0 eV": 0.79, "0 to 0.3 eV": 0.63, "0 to 1.5 eV": 0.85}, "shares_at_the_fermi_level_percent": {"Co 3d": 58, "Fe 3d": 28, "the rest": 14}, "states_at_the_fermi_level_per_eV_per_atom_of_its_element": {"Fe 3d": 0.57, "Co 3d": 0.59}}, "ground_state": {"method": "r²SCAN", "program": "our DFT code", "energy_above_hull_meV_per_atom": 147, "magnetic_order": "ferromagnetic"}, "notes_on_the_results": {"notes": ["Within 1.5 eV of the Fermi level the density of states, per eV and atom and averaged over about 0.1 eV, is highest (2.17) at −1.45 eV. Within 1.5 eV of the Fermi level it is lowest (0.58) at +0.30 eV.", "The remaining notes are on the crystal's structure and ground state.", "Another structure of this formula, one from Alexandria in space group P4/mmm, lies 135 meV per atom below the crystal."]}, "run_times": {"this_property": ["Our DFT code, r²SCAN single point with density of states (3 atoms, 14×14×14 k-mesh, 27×27×27 k-mesh for the density of states, spin-polarised): 14 s on 16 vCPUs (AMD EPYC)."]}}